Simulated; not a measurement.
{"formula": "V2Ir3Pt3", "space_group": "Pm", "property": "magnetic moments under pressure", "method": {"name": "r²SCAN, from cells of slightly less and more volume with the shape and atoms relaxed, at 0 K", "program": "dft", "known_error": "In our tests of r²SCAN on three strongly magnetic metals, the net moment's fall with pressure was within 12% of the measured one in two of them, but three times too small in YFe₂, and in 29 crystals whose d ln m/d ln V was 1 or more, another meta-GGA found no magnetic order in half, and typically differed by a factor of two in the rest."}, "notes": ["The values leave out spin–orbit coupling."], "caution": "The crystal's structure or ground state is in some doubt; see the notes after the results.", "structure": {"cell": {"a": 5.452, "b": 4.373, "c": 5.473, "beta": 119.56}, "sites": [["V", "1a", 0, 0, 0], ["V", "1b", 0.3326, 0.5, 0.6859], ["Ir", "1a", -0.0002, 0, 0.5115], ["Ir", "1a", 0.5003, 0, 0.0042], ["Ir", "1b", 0.8375, 0.5, 0.6784], ["Pt", "1a", 0.5005, 0, 0.5138], ["Pt", "1b", 0.3294, 0.5, 0.177], ["Pt", "1b", 0.8377, 0.5, 0.18]], "relaxed_in": "r²SCAN", "starting_structure": "a calculated one from the Open Quantum Materials Database"}, "values": {"log_moment_slope_with_log_volume": 7.36, "hydrostatic_bulk_modulus_GPa": 301}, "ground_state": {"method": "r²SCAN", "program": "dft", "energy_above_hull_meV_per_atom": 71, "magnetic_order": "ferromagnetic", "kind_of_order_is_decided_in_this_method": false}, "notes_on_the_results": {"notes": ["With 2% less and more volume (steps of 0.02 in ln V), and the shape and atoms relaxed, in the same magnetic order, the pressure changes by +6.32 and −5.70 GPa, which is a bulk modulus of 301 GPa. Each 1% of volume changes a by 0.34%, b by 0.32% and c by 0.34%, and the angles too.", "The integral of the spin density's size, which is 0.21 μB per atom, changes by −14.90% when squeezed and by +14.53% when stretched, so d ln m/d ln V is 7.36. The net moment changes by −0.056 and +0.037 μB per formula unit.", "The remaining notes are on the crystal's structure and ground state.", "The magnetic order is undecided, since the lowest states are too close to rank with confidence. DFT often gives a metal weak moments that the real one lacks, so this one's may not be real."]}, "run_times": {"this_property": ["r²SCAN relaxation in a fixed cell, 9 runs (8 atoms, 810 k-points, spin-polarised): from 87 s (3 steps) to 2.9 min (5 steps) on 16 vCPUs (Intel Xeon), summing to 20 min."]}}